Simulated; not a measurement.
{"formula": "LaCuW2O8", "space_group": "P-1", "property": "large polarons", "method": {"name": "r²SCAN, by Fröhlich's model and Feynman's solution of it, from the band masses, the Born charges and the vibrations at Γ", "program": "dft", "known_error": "In our tests on six simple semiconductors and halides, the electrons' coupling lay within 20% of the value that follows from measurements in five (listed by Devreese, arXiv:cond-mat/0004497) and was half of it in CuCl (whose measured phonon we took from memory), and holes, edges of d or f bands and compounds of Pb, Bi or Po weren't tested."}, "notes": ["Spin–orbit coupling is left out. Where an edge is made of the levels of W, other than s levels, it can change that carrier's mass severalfold, and the other values change with the mass.", "Masses are in electron masses, at the polar phonons' energy from each band edge, and α is the Fröhlich coupling. The model leaves out short-range forces, which can trap a carrier whatever its α.", "Here k is in the reciprocal vectors of the cell that is given.", "The remaining notes are on the crystal's structure and ground state.", "r²SCAN binds monovalent Cu in oxides too weakly against divalent Cu and the metal, by about 0.1 eV for each Cu atom in our test against measurement. So it makes Cu₂O unstable against CuO and Cu, though the real one is stable.", "r²SCAN puts Cu's and Ag's filled d levels too high, so such a compound's gap is typically 0.8 to 1.5 eV too narrow, and can close."], "values": {"electron_frohlich_coupling": 4.73, "electron_polaron_binding_meV": 257, "electron_polaron_mass_m_e": null, "hole_frohlich_coupling": 5.72, "hole_polaron_binding_meV": null, "hole_polaron_mass_m_e": null, "mean_longitudinal_polar_phonon_meV": 51}, "structure": {"cell": {"a": 7.235, "b": 7.453, "c": 7.653, "alpha": 115.33, "beta": 115.44, "gamma": 90.98}, "sites": [["La", "2i", 0.1797, 0.2823, 0.4537], ["Cu", "2i", 0.2252, 0.6914, -0.0341], ["W", "2i", 0.2703, 0.2999, 0.0312], ["W", "2i", 0.3565, 0.9002, 0.7074], ["O", "2i", 0.052, 0.3092, 0.0883], ["O", "2i", 0.1495, 0.9962, 0.8041], ["O", "2i", 0.1802, 0.6476, 0.5567], ["O", "2i", 0.1987, 0.371, 0.8189], ["O", "2i", 0.2942, 0.9856, 0.5136], ["O", "2i", 0.3883, 0.1683, 0.2531], ["O", "2i", 0.4611, 0.5292, 0.2636], ["O", "2i", 0.4814, 0.8261, 0.0116]], "relaxed_in": "r²SCAN", "starting_structure": "a measured one from the Crystallography Open Database"}, "ground_state": {"method": "r²SCAN", "program": "dft", "energy_above_hull_meV_per_atom": 13, "magnetic_order": "none"}, "notes_on_the_results": {"notes": ["ε∞ is 4.90 and ε₀ is 14.9, and 1/ε∞ − 1/ε₀, as a mean over directions, is 0.138. The longitudinal polar modes that screen most lie between 20 and 110 meV. One mean stands for them only roughly.", "Electrons, at a point near k = (0.3, −0.19, 0.23): the conductivity mass is 3.8, and α uses ⟨√m⟩² = 3.9. Summed over the polar modes, α is 4.73, and with a mean phonon of 51 meV the length √(ħ/2mω) is 4.4 Å. The polaron is bound by 257 meV, and its mass is 17. With the band's anisotropy, the coupling adds to the polaron's mass, to first order, as α = 5.78 would in a round band. By direction and band, the masses run from about 1.6 to 15 or more, so one mass stands for them only roughly. The polaron's mass counts as no value, since at so strong a coupling it rises steeply with any error in α, and the carrier may trap itself.", "Holes, at the zone-boundary point k = (0, 0.5, 0): the conductivity mass is 4.4, and α uses ⟨√m⟩² = 5.4. Summed over the polar modes, α is 5.72, and with a mean phonon of 51 meV the length √(ħ/2mω) is 3.7 Å. The polaron is bound by 325 meV, and its mass is 53. With the band's anisotropy, the coupling adds to the polaron's mass, to first order, as α = 7.94 would in a round band. By direction and band, the masses run from about 1.8 to 79 or more, so one mass stands for them only roughly. The polaron's binding and mass count as no value, since so strongly coupled a carrier may well trap itself and hop, which a large polaron's model doesn't describe. Many carriers would lie further from the edge than the band was followed, so the conductivity mass and the polaron's mass are rough.", "Each band within 0.12 eV of an edge is calculated out to 0.4 Å⁻¹ from it, and interpolated smoothly between the calculated directions. The conductivity mass is from the carriers' mean squared speed in those bands, by Boltzmann's weights. Their kT is set to two fifths of the phonons' energy, so that a parabolic band's current would be carried at that energy.", "For the coupling and the range of masses, a band is taken as a parabola in each direction, which understates α and the polaron's mass where it flattens further out. Where it doesn't reach the phonons' energy, the parabola is fitted where it comes nearest to that, and is rough. In the coupling, a split-off band counts by its Boltzmann factor at 300 K, or is left out if it's over 0.04 eV away and flat in some direction. A polaron's mass is the conductivity mass times the factor that Feynman's whole solution gives for the ellipsoid that best fits its band."]}, "run_times": {"this_property": ["r²SCAN DFPT Γ-point phonons, permittivity and Born charges with their ground state (24 atoms, 48 k-points, further k-points of its own for the field's response): 2.7 min on 16 vCPUs (AMD EPYC).", "r²SCAN single point with band energies, 2 runs (24 atoms, 36 k-points): 22 s (bands at 189 k-points) and 36 s (bands at 393 k-points) on 16 vCPUs (AMD EPYC).", "r²SCAN single point with band energies (24 atoms, 36 k-points, bands at 1 k-point): 15 s on 4 vCPUs (AMD EPYC).", "Together these used 59 vCPU-minutes."]}}